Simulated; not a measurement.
{"formula": "BaSr2MoN4", "space_group": "Pmn2_1", "property": "phonon spectrum", "method": {"name": "harmonic phonons by finite displacements in r²SCAN", "program": "Our DFT code for the forces and phonopy 4.13 for the interpolation, with our own scripts for the force constants and sums", "known_error": "In our tests of r²SCAN, 11 of 136 crystals with a measured structure had an imaginary mode, and in 7 crystals whose lowest mode was at 20i to 73i cm⁻¹, VASP's lay within 9 cm⁻¹ of it."}, "notes": ["The force constants are from frozen waves at 8 distinct wavevectors, on a superlattice that is at least 11 Å across.", "The LO–TO splitting is from Born charges and ε∞ found by perturbation theory in our DFT code with r²SCAN.", "The optical frequencies at Γ are without the shift of the longitudinal modes.", "The zone's boundary is listed only where a wave doubles the cell.", "The dispersion's lines are in the reciprocal axes of the conventional cell, and run from Γ up to the wave that doubles the primitive cell. A point with * is interpolated, which is least sure for the lowest branches, and can make a real mode imaginary. At ζ = 0 the longitudinal modes have their shift for that direction.", "A negative frequency is an imaginary one.", "Wavevectors q are in the reciprocal axes of the conventional cell.", "The remaining notes are on the crystal's structure and ground state.", "The gap in r²SCAN is typically 20 to 30% too narrow, by our tests."], "caution": "Some of these results are doubtful; see the notes after them.", "structure": {"cell": {"a": 8.164, "b": 6.76, "c": 5.87}, "sites": [["Ba", "2a", 0, 0.1466, 0], ["Sr", "4b", 0.2439, 0.3244, 0.4931], ["Mo", "2a", 0, 0.8122, 0.4666], ["N", "2a", 0, 0.0862, 0.5237], ["N", "2a", 0, 0.7944, 0.1519], ["N", "4b", 0.1937, 0.6887, 0.5668]], "relaxed_in": "r²SCAN", "starting_structure": "a calculated one from the Alexandria database"}, "values": {"has_imaginary_modes": true, "most_imaginary_frequency_cm-1": -36, "most_imaginary_at": "q = (0, 1/2, 0)", "highest_frequency_cm-1": 854, "optical_frequencies_at_gamma_cm-1": [57, 67, 67, 82, 94, 108, 110, 110, 119, 122, 123, 134, 143, 151, 155, 162, 164, 182, 187, 196, 209, 237, 251, 259, 264, 289, 333, 369, 379, 395, 401, 405, 410, 426, 437, 481, 483, 638, 647, 665, 686, 700, 707, 847, 847], "highest_longitudinal_frequency_at_gamma_cm-1": 849, "frequencies_at_zone_boundary_cm-1": {"q = (0, 1/2, 0)": [-36, 28, 54, 55, 59, 78, 89, 91, 93, 103, 108, 114, 130, 135, 136, 142, 152, 154, 158, 158, 176, 179, 201, 217, 244, 251, 259, 259, 291, 301, 375, 388, 391, 397, 420, 421, 423, 454, 481, 489, 638, 660, 684, 684, 695, 767, 846, 849], "q = (0, 0, 1/2)": [-17, -17, 57, 57, 63, 63, 79, 79, 100, 100, 105, 105, 130, 130, 136, 136, 144, 144, 160, 160, 201, 201, 209, 209, 250, 250, 261, 261, 313, 313, 377, 377, 404, 404, 405, 405, 448, 448, 495, 495, 653, 653, 660, 660, 736, 736, 852, 852], "q = (0, 1/2, 1/2)": [20, 20, 58, 58, 64, 64, 81, 81, 93, 93, 94, 94, 128, 128, 129, 129, 157, 157, 164, 164, 188, 188, 203, 203, 253, 253, 260, 260, 298, 298, 370, 370, 404, 404, 418, 418, 450, 450, 499, 499, 657, 657, 672, 672, 727, 727, 853, 853], "q = (1/2, 0, 1/2)": [38, 38, 48, 48, 69, 69, 80, 80, 94, 94, 108, 108, 132, 132, 147, 147, 150, 150, 175, 175, 191, 191, 203, 203, 244, 244, 283, 283, 311, 311, 366, 366, 396, 396, 411, 411, 440, 440, 503, 503, 648, 648, 670, 670, 734, 734, 852, 852], "q = (1/2, 1/2, 1/2)": [42, 42, 56, 56, 75, 75, 83, 83, 91, 91, 112, 112, 121, 121, 130, 130, 162, 162, 170, 170, 191, 191, 192, 192, 252, 252, 275, 275, 299, 299, 363, 363, 393, 393, 429, 429, 439, 439, 493, 493, 673, 673, 691, 691, 706, 706, 853, 853], "q = (1/2, 1/2, 0)": [42, 42, 57, 57, 72, 72, 85, 85, 108, 108, 111, 111, 138, 138, 144, 144, 149, 149, 170, 170, 180, 180, 192, 192, 245, 245, 281, 281, 298, 298, 367, 367, 389, 389, 423, 423, 439, 439, 483, 483, 646, 646, 678, 678, 745, 745, 848, 848], "q = (1/2, 0, 0)": [44, 44, 54, 54, 83, 83, 90, 90, 106, 106, 118, 118, 126, 126, 142, 142, 151, 151, 170, 170, 190, 190, 200, 200, 243, 243, 282, 282, 309, 309, 372, 372, 395, 395, 404, 404, 429, 429, 485, 485, 655, 655, 684, 684, 743, 743, 847, 847]}, "dispersion_cm-1": {"(ζ, 0, 0)": {"ζ = 0": [0, 0, 0, 57, 67, 67, 82, 94, 108, 110, 110, 119, 123, 123, 134, 144, 151, 155, 164, 182, 187, 196, 198, 209, 237, 251, 264, 264, 289, 333, 369, 379, 395, 402, 405, 410, 426, 437, 483, 486, 647, 665, 686, 700, 707, 759, 847, 847], "ζ = 1/4*": [20, 28, 46, 66, 71, 78, 84, 91, 103, 109, 111, 113, 127, 137, 138, 143, 149, 152, 165, 177, 187, 195, 199, 204, 239, 248, 272, 274, 295, 324, 368, 385, 388, 403, 403, 406, 427, 434, 483, 486, 649, 670, 670, 699, 722, 755, 847, 847], "ζ = 1/2": [44, 44, 54, 54, 83, 83, 90, 90, 106, 106, 118, 118, 126, 126, 142, 142, 151, 151, 170, 170, 190, 190, 200, 200, 243, 243, 282, 282, 309, 309, 372, 372, 395, 395, 404, 404, 429, 429, 485, 485, 655, 655, 684, 684, 743, 743, 847, 847]}, "(0, ζ, 0)": {"ζ = 0": [0, 0, 0, 57, 67, 67, 83, 94, 108, 110, 110, 119, 122, 124, 134, 143, 151, 155, 162, 164, 182, 194, 196, 236, 241, 251, 259, 264, 289, 333, 369, 379, 397, 401, 405, 411, 437, 442, 481, 483, 638, 647, 665, 700, 706, 770, 847, 847], "ζ = 1/4*": [19, 30, 33, 48, 67, 78, 81, 86, 98, 109, 110, 116, 124, 128, 136, 143, 150, 155, 160, 162, 182, 187, 199, 227, 242, 255, 255, 262, 288, 316, 372, 383, 394, 407, 410, 416, 426, 450, 481, 486, 638, 656, 668, 698, 700, 768, 847, 848], "ζ = 1/2": [-36, 28, 54, 55, 59, 78, 89, 91, 93, 103, 108, 114, 130, 135, 136, 142, 152, 154, 158, 158, 176, 179, 201, 217, 244, 251, 259, 259, 291, 301, 375, 388, 391, 397, 420, 421, 423, 454, 481, 489, 638, 660, 684, 684, 695, 767, 846, 849]}, "(0, 0, ζ)": {"ζ = 0": [0, 0, 0, 57, 67, 67, 82, 94, 108, 110, 113, 122, 122, 123, 134, 143, 155, 162, 162, 164, 187, 196, 209, 226, 237, 252, 259, 264, 289, 333, 369, 391, 395, 401, 405, 410, 426, 437, 481, 483, 638, 647, 686, 700, 707, 763, 847, 849], "ζ = 1/4*": [20, 35, 37, 58, 65, 70, 75, 84, 94, 94, 106, 114, 122, 136, 138, 140, 151, 160, 162, 163, 189, 199, 206, 222, 242, 253, 260, 262, 298, 326, 371, 386, 397, 402, 405, 409, 436, 442, 488, 489, 642, 646, 673, 687, 716, 755, 850, 851], "ζ = 5/12*": [-30, 32, 54, 57, 61, 70, 73, 84, 96, 98, 101, 110, 123, 134, 138, 138, 143, 148, 160, 160, 199, 201, 206, 214, 248, 252, 261, 261, 308, 317, 374, 379, 402, 404, 405, 406, 446, 448, 494, 495, 649, 652, 659, 669, 729, 743, 852, 852], "ζ = 1/2": [-17, -17, 57, 57, 63, 63, 79, 79, 100, 100, 105, 105, 130, 130, 136, 136, 144, 144, 160, 160, 201, 201, 209, 209, 250, 250, 261, 261, 313, 313, 377, 377, 404, 404, 405, 405, 448, 448, 495, 495, 653, 653, 660, 660, 736, 736, 852, 852]}}, "density_of_states": {"bin_width_cm-1": 50, "percent_of_modes": [5, 14, 16, 12, 6, 7, 3, 7, 9, 4, 0, 0, 2, 7, 3, 1, 2, 2], "percent_imaginary": 0.2}, "mean_frequency_cm-1": null, "zero_point_energy_meV_per_atom": null, "vibrational_entropy_J_per_K_mol_atoms": null, "isochoric_heat_capacity_J_per_K_mol_atoms": null}, "ground_state": {"method": "r²SCAN", "program": "our DFT code", "energy_above_hull_meV_per_atom": 80, "magnetic_order": "none"}, "notes_on_the_results": {"notes": ["There are imaginary modes at 2 of the 8 wavevectors that were calculated. The lowest calculated mode is 36i cm⁻¹ at q = (0, 1/2, 0). It has 43% of its kinetic energy on Ba, 42% on Sr and 16% on N. N moves furthest. So the crystal would distort at 0 K, unless zero-point motion prevents it. Heat can make such a structure stable, which harmonic phonons can't show.", "The sums over the modes don't count as values, since they need every mode to be real. With every imaginary mode, which is 0.2% of all, taken as a real one of the same size, the sums over the zone give a mean frequency of 303 cm⁻¹, a zero-point energy of 56.4 meV per atom, and at 298 K an entropy of 26.7 and a heat capacity of 20.1 J/(K·mol of atoms). The lowest gap in the spectrum runs from 333 to 363 cm⁻¹."]}, "run_times": {"this_property": ["Our DFT code, r²SCAN single point (16 atoms, 64 k-points): 33 s on 4 vCPUs (Intel Xeon).", "Our DFT code, r²SCAN single point, 118 runs: from 7 s (16 atoms, 64 k-points) to 54 s (32 atoms, 32 k-points) on 16 vCPUs, summing to 39 min.", "Our DFT code, r²SCAN DFPT permittivity and Born charges with their ground state (16 atoms, 48 k-points, further k-points of its own for the field's response): 17 s on 16 vCPUs (AMD EPYC).", "phonopy, phonon spectrum and thermal properties from given force constants (16 atoms): 6 s on 4 vCPUs (Intel Xeon).", "phonopy, phonon density of states from given force constants (16 atoms): 2 s on 4 vCPUs (Intel Xeon).", "phonopy, phonon dispersion from given force constants (16 atoms): 2 s on 4 vCPUs (Intel Xeon).", "Together these used 11 vCPU-hours."]}}